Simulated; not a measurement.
{"formula": "La3BO3N2", "space_group": "Pnma", "property": "point defect", "of": {"defect": "Fe on La's site", "site": ["La", "4c", 0.1275, 0.25, 0.7253]}, "method": {"name": "r²SCAN supercell at one k-point, searched from several starting structures in PBEsol, corrected for its size, and set against HSE06's band edges", "program": "VASP 6.6.1, with our DFT code for the band edges and the permittivity, and pydefect 0.10.1 for the correction", "known_error": "Twenty-nine levels of Ti to Cu, nearly all in tetrahedral semiconductors, were 0.2 eV from measured ones on average, but both in gaps of over 3.5 eV were 0.8 too high; formation energies were 0.5 eV off for Schottky and Frenkel pairs, nearly all in halides, and a like calculation of neutral oxygen vacancies was 0.8 eV off."}, "notes": ["Only the nearest neighbours are listed, so longer bonds may be left out.", "The remaining notes are on the crystal's structure and ground state.", "The gap in r²SCAN is typically 20 to 30% too narrow, by our tests."], "caution": "Some of these results are doubtful; see the notes after them.", "values": {"stable_charges": null, "transition_levels": null, "formation_energy_with_fermi_level_at_valence_band_top_eV": null, "formation_energy_with_fermi_level_in_mid_gap_eV": null}, "structure": {"cell": {"a": 12.721, "b": 3.706, "c": 11.029}, "sites": [["La", "4c", 0.1146, 0.25, 0.1101], ["La", "4c", 0.1275, 0.25, 0.7253], ["La", "4c", 0.3844, 0.25, 0.9172], ["B", "4c", 0.2902, 0.25, 0.4181], ["O", "4c", 0.4032, 0.25, 0.4211], ["O", "4c", 0.4464, 0.25, 0.7102], ["O", "4c", 0.4668, 0.25, 0.1102], ["N", "4c", 0.2329, 0.25, 0.5319], ["N", "4c", 0.2384, 0.25, 0.3002]], "relaxed_in": "r²SCAN", "starting_structure": "a calculated one from the Materials Project"}, "ground_state": {"method": "r²SCAN", "program": "our DFT code", "energy_above_hull_meV_per_atom": 7, "magnetic_order": "none"}, "notes_on_the_results": {"notes": ["Charges from +3 to −3 were calculated, in a supercell of 108 atoms whose images lie 11.0 Å apart. There, at one mean-value k-point, away from Γ, VASP relaxed 41 defect structures with PBEsol, and then, with r²SCAN, the best at each charge that the defect held. A relaxation stops, often at its first step in the second functional, once it is predicted to gain under 4 meV more in the first or 8 meV in the second, and that gain is counted. One that runs out of steps may have up to 50 meV left. The size correction (after Kumagai and Oba) uses a static permittivity of 23 to 28 by axis. Of three sites it is on the one that is lowest at a charge of −1, by 0.47 and 0.50 eV in PBEsol. Its other charges were started only there, and on another site its levels may differ.", "The band edges are HSE06's, by our DFT code, 2.1 eV apart. Aligned by the mean electrostatic potential, HSE06's valence-band top lies 0.52 eV below r²SCAN's, and its conduction-band bottom 0.13 eV above r²SCAN's, whose gap is 1.50 eV with the supercell's settings. Unless it is said below, a deep level stays put while those edges move, so its depth changes by that edge's shift.", "The defect's levels aren't settled, since at a charge of +3, +2 and 0 a run didn't finish or didn't settle.", "The study goes on without counting those runs of the defect, so none of the numbers below is settled. That leaves no calculated state at a charge of +3, +2 and 0, though one there may be stable. It may lie far lower, so any formation energy below may be far too high, and any charge beyond those that were calculated is a guess. As the Fermi level rises through the gap, the defect's charge goes from +1 to −1. (+1/−1) isn't settled: at a charge of 0, a state that holds its electron may be missing. Whatever that state's energy, the charges +1 and −1 cross 1.09 eV above the valence-band top and 1.06 eV below the conduction-band bottom, so the donor level is at least that deep. The charge of −1 may not be stable at all, since the state at a charge of 0 may lie lower.", "At a charge of −1, with four unpaired electrons and 91% of the atoms' spin on one Fe, it has 2 N at 1.94 to 1.98 Å and 1 O at 2.00 Å, where La had 5 O at 2.41 to 2.87 Å and 3 N at 2.52 to 2.65 Å (of which 4 O are now 3.18 to 4.10 Å away and 1 N is now 3.39 Å away), and lies 1.1 Å off the site. At a charge of +1, with four unpaired electrons and 86% of the atoms' spin on one Fe, it has 3 N at 1.90 to 1.96 Å and 1 O at 1.92 Å, where La had 5 O at 2.41 to 2.87 Å and 3 N at 2.52 to 2.65 Å (of which 4 O are now 3.29 to 3.70 Å away), and lies 0.8 Å off the site, and one N atom has moved 0.7 Å towards the defect's site.", "Formation energy, not settled: 4.03 eV with the Fermi level in mid-gap (2.96 eV at the valence-band top and 2.98 eV at the conduction-band bottom), under the conditions of growth that favour the defect most, with chemical potentials, counted from the elements at 0 K, of 0.00 eV for Fe and −2.47 eV for La, in equilibrium with elemental Fe, N₂ gas at 1000 K and 1 bar, solid BN from the Materials Project, solid La₆BO₆N₃ from the Materials Project and solid La₂O₃ from the Materials Project. These energies put the crystal 7 meV per atom above its competing phases of other formulas, which is within the functional's error, so it is taken as level with them, which narrows the chemical potentials' range or fixes them.", "At a charge of +1 and −3 at least one starting structure didn't settle, or rearranged the whole cell, and is left out. Where Fe has a partly filled d or f shell, its levels are less sure, since r²SCAN misplaces such a shell. At a charge of −3 a state with four unpaired electrons lay lowest in PBEsol, but had some of its charge in a band. So the one that was kept, with two unpaired electrons, may be an excited state, and that charge more stable than it seems. Much of the conduction-band bottom lies on La, whose 4f levels r²SCAN misplaces, so the defect's levels are less sure than usual."]}, "run_times": {"this_property": ["Our DFT code, r²SCAN single point (36 atoms, 20 k-points): 28 s on 4 vCPUs (AMD EPYC).", "Our DFT code, HSE06 single point (36 atoms, 32 k-points): 4.6 min on 32 vCPUs (AMD EPYC).", "Our DFT code, r²SCAN single point with band energies (36 atoms, 48 k-points, bands at 4 k-points): 15 s on 16 vCPUs (AMD EPYC).", "Our DFT code, r²SCAN DFPT Γ-point phonons, permittivity and Born charges with their ground state (36 atoms, 60 k-points, further k-points of its own for the field's response): 5.7 min on 16 vCPUs (AMD EPYC).", "pydefect, finite-size charge corrections, 42 runs: 2 to 4 s each on 4 vCPUs, summing to 1.7 min.", "Its runs, timed or not, include those on the perfect crystal, and any on an element, but not those behind its hull of competing phases."]}}